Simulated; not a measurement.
{"material": "A monolayer of GeS, of SnS's type, at +4% biaxial strain", "series": ["A monolayer of GeS: the biaxial strain changes"], "method": "Plane-wave PAW DFT in VASP, with static nuclei and a dipole correction, for a free-standing layer. It's relaxed in r²SCAN+rVV10 at 600 eV and 10×10 k-points, and everything is relaxed again in each of r²SCAN, PBEsol and LDA. The strain is from each method's own relaxed lattice (positive is tensile), and is held. No larger cell was tried, so an antipolar or other form could lie lower. HSE06 gives single points on the r²SCAN+rVV10 structures, at 350 eV and 8×8 k-points. Levels are generalised Kohn–Sham ones, on the mesh and the lines of symmetry, or for HSE06 on its mesh and at the main method's edges and valleys. Spin–orbit coupling is left out unless it's named, and starts with spin were tried in r²SCAN+rVV10. The layer's type of structure is assumed, and it may never have been made in that form. The polar form is tested by shaking it and relaxing it again without symmetry, in one cell. A reversal is the same in every cell, on the polar form's lattice. Its path is a climbing-image elastic band without symmetry, by way of the lowest of several forms that lie midway between the polarities. Any other of those that lies under that band's top gets a band too, and the lowest top, to within 1%, is the barrier. It's tested for a lower way beside it, by its curvatures or, if it's a midway form, by a shake. HSE06's barrier is only the highest of its energies at the summits and wells of r²SCAN+rVV10's path, and not its own saddle's. Real layers switch by nuclei and moving walls, so the barrier gives no coercive field or Curie temperature. The FFT grids are set by hand, so that compared runs share them, and VASP warns wherever one is under its accurate size.", "definitions": "The layer has two puckered planes, in a rectangular cell of 4 atoms. Its polar shift is the metals' along x (armchair), against the chalcogens that they face across the layer. The polarisation is the dipole per area, from Berry phases on the straight way from no shift, and the effective charge is a metal's share of that dipole over the shift. The barrier is the top of the path over the polar form, with that form's lattice held.", "known_errors": ["Against measurements, r²SCAN+rVV10's mean absolute error, as a share of their mean, is 0.4% for lattice constants (16 values; 8% in changes between like cases, with 15 of 16 the right way; mark met); 21% for polar displacements in the types of NbOI₂ and CuInP₂S₆ (8 values, mostly too low; 33% in changes between like cases, with 5 of 5 the right way; mark missed); 5% for the metals' pairing in NbOI₂'s type (3 values, mostly too high; 16% in changes between like cases, with 3 of 3 the right way; mark met); and it's right on whether one cell is polar, antipolar or centred for 17 of 17 compounds (mark met). The marks are our own, and were set beforehand. Nearly all those measurements are of bulk crystals, and some at room temperature. They don't include the lattices of SnS, SnSe, GeS or GeSe, on which the methods differ far more.", "Polarisations and barriers weren't checked against measurements. In an early sample of these monolayers, r²SCAN+rVV10's barriers differ from the RPA's by 4.6% (4 cases, mostly above, and 8% at worst). A barrier depends steeply on the lattice. Repeats with other shakes and four times the search found no lower form, and moved the relaxed barriers by up to 0.2 meV a cell in SnS, GeSe and In₂Se₃, and 2.5 meV (0.9%) in CuInP₂S₆.", "In an early sample, Quantum ESPRESSO differs from VASP by 0.1% (2 cases, mostly below, and 0.8% at worst) in the polarisation, and 3.0% (2 cases, and 47% at worst) in the barrier. Each such percentage is the sum of the differences' sizes over the sum of the values'. A later case can differ by more than the sample's worst.", "Band edges and gaps weren't checked against measurements. These methods' gaps, HSE06's included, are usually under a free layer's quasiparticle gap."], "verdict": {"r²SCAN+rVV10": "The polar form is a local minimum.", "r²SCAN": "The polar form is a local minimum.", "PBEsol": "The polar form is a local minimum.", "LDA": "The polar form is a local minimum.", "methods_agree_on_whether_it_has_a_stable_polar_form": "yes"}, "form_relaxed_from_a_polar_start": {"r²SCAN+rVV10": {"lattice_A": [4.78, 3.676], "thickness_A": 2.57, "polar_shift_A": 0.804}, "r²SCAN": {"lattice_A": [4.878, 3.677], "thickness_A": 2.57, "polar_shift_A": 0.859}, "PBEsol": {"lattice_A": [4.193, 3.886], "thickness_A": 2.42, "polar_shift_A": 0.47}, "LDA": {"lattice_A": [4.123, 3.864], "thickness_A": 2.41, "polar_shift_A": 0.44}, "r²SCAN+rVV10_bonds_A": ["Ge: 1 S at 2.40, 2 S at 2.45"], "tension_along_x_and_y_N_per_m": {"r²SCAN+rVV10": [1.14, 2.3], "r²SCAN": [1.0, 2.16], "PBEsol": [1.52, 2.57], "LDA": [1.77, 2.83]}, "polarisation_pC_per_m": {"r²SCAN+rVV10": 524.0, "r²SCAN": 531.0, "PBEsol": 380.0, "LDA": 375.0, "HSE06": 521.0}, "effective_charge_e": {"r²SCAN+rVV10": 3.6, "r²SCAN": 3.5, "PBEsol": 4.1, "LDA": 4.2, "HSE06": 3.6}, "gap_eV": {"r²SCAN+rVV10": 2.19, "r²SCAN": 2.244, "PBEsol": 1.657, "PBEsol with spin–orbit coupling": 1.652, "LDA": 1.571, "HSE06": 2.636}, "valence_and_conduction_edges_against_the_vacuum_above_eV": {"r²SCAN+rVV10": [-5.417, -3.227], "r²SCAN": [-5.417, -3.173], "PBEsol": [-5.179, -3.522], "PBEsol with spin–orbit coupling": [-5.179, -3.527], "LDA": [-5.282, -3.711], "HSE06": [-5.636, -3.0]}, "their_places": {"r²SCAN+rVV10": ["Γ", "0.73 of the way from Γ to Y"], "PBEsol with spin–orbit coupling": ["0.74 of the way from Γ to X", "0.79 of the way from Γ to X"], "HSE06": ["Γ", "0.75 of the way from Γ to Y"]}}, "other_forms'_energies_on_that_lattice_meV_per_cell": {"with no polar shift": {"r²SCAN+rVV10": 1032.09, "r²SCAN": 1160.07, "PBEsol": 203.35, "LDA": 175.35, "HSE06": 988.32}, "with the shift turned along y": {"r²SCAN+rVV10": 949.49, "r²SCAN": 1055.83, "PBEsol": 155.21, "LDA": 127.29}, "with the cell's two metals shifted opposite ways": {"r²SCAN+rVV10": 227.6, "r²SCAN": 216.98, "PBEsol": 120.07, "LDA": 123.45}, "relaxed from a start with the two planes slid opposite ways, and the metals close together between the chalcogens": {"r²SCAN+rVV10": 13.62, "r²SCAN": 28.89, "PBEsol": 39.63, "LDA": 91.02}}, "reversal_with_the_lattice_held": {"barrier_meV_per_cell": {"r²SCAN+rVV10": 671.67, "r²SCAN": 747.6, "PBEsol": 143.65, "LDA": 127.29, "HSE06": 652.43}, "methods_agree_that_the_top_is_above_the_polar_form": "yes", "route": {"r²SCAN+rVV10": "By the form with the cell's two metals shifted opposite ways, with a top on each side of that.", "r²SCAN": "By the form with the cell's two metals shifted opposite ways, with a top on each side of that.", "PBEsol": "By the form with the cell's two metals shifted opposite ways, with a top on each side of that.", "LDA": "By the form with the shift turned along y, which is its top to within 0.5 meV. A band started by way of the form with the cell's two metals shifted opposite ways, or of any lower one that a shake of it led to, has its top at 132.3 meV."}, "r²SCAN+rVV10_path": {"note": "The second half is the first one's image.", "distance_over_all_atoms_A": [0.0, 0.26, 0.57, 0.86, 1.32, 1.71], "energy_meV_per_cell": [0.0, 109.6, 453.8, 671.7, 350.7, 227.6], "polar_shift_A": [0.8, 0.69, 0.52, 0.31, 0.08, 0.0], "bonds_at_the_top_A": ["Ge: 1 S at 2.31, 1 S at 2.66, 1 S at 2.78, 1 S at 3.33, 1 S at 3.42", "Ge: 1 S at 2.33, 1 S at 2.51, 1 S at 2.52, 1 S at 3.57"], "largest_force_left_at_the_top_eV_per_A": 0.017}}, "r²SCAN+rVV10_structure_relaxed_from_a_polar_start": {"cell_A": [[4.7798, 0.0, 0.0], [0.0, 3.6763, 0.0], [0.0, 0.0, 17.0]], "fractional_positions": {"Ge": "0.1295 0.0000 0.5757; 0.6295 0.5000 0.4243", "S": "0.4614 0.5000 0.5573; 0.9614 0.0000 0.4427"}}, "run_times": ["r²SCAN+rVV10 relaxation in VASP (4 atoms): 582 s on 32 vCPUs (AMD EPYC).", "r²SCAN+rVV10 relaxation in VASP, 8 runs (4 atoms): 236 to 1,334 s each on 16 vCPUs (AMD EPYC, Intel Xeon).", "r²SCAN+rVV10 single point and bands in VASP (4 atoms): 235 s on 32 vCPUs (AMD EPYC).", "r²SCAN+rVV10 elastic band in VASP, 2 runs (4 atoms): 802 to 1,947 s each on 32 vCPUs (AMD EPYC).", "r²SCAN+rVV10 Berry phases in VASP (4 atoms): 556 s on 32 vCPUs (Intel Xeon).", "r²SCAN relaxation in VASP, 8 runs (4 atoms): 349 to 914 s each on 16 vCPUs (AMD EPYC, Intel Xeon).", "r²SCAN single point and bands in VASP (4 atoms): 122 s on 32 vCPUs (AMD EPYC).", "r²SCAN elastic band in VASP, 2 runs (4 atoms): 1,402 to 1,853 s each on 32 vCPUs (AMD EPYC, Intel Xeon).", "r²SCAN Berry phases in VASP (4 atoms): 320 s on 32 vCPUs (Intel Xeon).", "PBEsol relaxation in VASP, 6 runs (4 atoms): 167 to 556 s each on 8 vCPUs (AMD EPYC, Intel Xeon).", "PBEsol single point and bands in VASP (4 atoms): 118 s on 16 vCPUs (AMD EPYC).", "PBEsol single point and bands with spin–orbit coupling in VASP (4 atoms): 392 s on 32 vCPUs (Intel Xeon).", "PBEsol relaxation in VASP, 2 runs (4 atoms): 199 to 432 s each on 16 vCPUs (AMD EPYC, Intel Xeon).", "PBEsol elastic band in VASP (4 atoms): 733 s on 32 vCPUs (AMD EPYC).", "PBEsol Berry phases in VASP (4 atoms): 364 s on 16 vCPUs (AMD EPYC).", "LDA relaxation in VASP, 6 runs (4 atoms): 153 to 526 s each on 8 vCPUs (AMD EPYC, Intel Xeon).", "LDA single point and bands in VASP (4 atoms): 102 s on 16 vCPUs (AMD EPYC).", "LDA relaxation in VASP, 3 runs (4 atoms): 360 to 502 s each on 16 vCPUs (AMD EPYC).", "LDA elastic band in VASP, 2 runs (4 atoms): 381 to 1,259 s each on 32 vCPUs (AMD EPYC).", "LDA Berry phases in VASP (4 atoms): 228 s on 16 vCPUs (AMD EPYC).", "HSE06 single point in VASP, 4 runs (4 atoms): 392 to 1,437 s each on 32 vCPUs (AMD EPYC, Intel Xeon).", "r²SCAN+rVV10 single points with spin in VASP, 2 runs (4 atoms): 596 to 726 s each on 16 vCPUs (AMD EPYC).", "HSE06 Berry phases in VASP (4 atoms): 816 s on 16 vCPUs (AMD EPYC)."]}